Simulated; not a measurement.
{"formula": "MgTi2Mo", "space_group": "P4/mmm", "property": "orbital make-up of the electronic states", "method": {"name": "r²SCAN, with Löwdin's projections of the states", "program": "our DFT code", "known_error": "In our tests on 61 crystals, our DFT code and VASP agreed within 0.05 eV on a centre and 1 point on a share nine times in ten, but another choice of orbitals often changes a share by 10 to 60% of itself, and typically moves a centre by 0.1 eV, or by 0.3 for an early metal's d and 0.7 for a metal's p."}, "notes": ["Our DFT code projects the states on free atoms' orbitals, made orthogonal by Löwdin's method, and our own script averages over energy, so counts and shares are approximate.", "A shell's centre is the mean energy of the middle 80% of its filled states, over all its element's atoms, and its marks are the means around their 10% and 90% points. Its count includes its share of the bonds, so a formally empty shell has one too.", "Energies are from the Fermi level, and states are counted down to −17 eV. A shell may have gaps between its marks, so its centre is a mean and needn't be a level. Weight in a distant band can pull a mark far out, and the centre too.", "Densities of states are of both spins, and are converged to about 5%, except beside narrow peaks and in dips. Those at the Fermi level are averaged over about 0.1 eV, so beside a steep edge they take in its tail.", "The rest of the states lies in shells that aren't named, such as most elements' outer s, or in no orbital, as between the atoms. Most metals' empty p shells aren't projected on, so their neighbours' counts and shares take in part of that weight."], "structure": {"cell": {"a": 3.244, "c": 6.74}, "sites": [["Mg", "1a", 0, 0, 0], ["Ti", "2h", 0.5, 0.5, 0.2911], ["Mo", "1b", 0, 0, 0.5]], "relaxed_in": "r²SCAN", "starting_structure": "a calculated one from the Alexandria database"}, "values": {"filled_shells": {"Ti 3d": {"electrons_per_atom": 2.9, "centre_eV": -1.42, "lower_mark_eV": -3.0, "upper_mark_eV": -0.3}, "Mo 4d": {"electrons_per_atom": 5.6, "centre_eV": -1.88, "lower_mark_eV": -3.2, "upper_mark_eV": -0.7}}, "states_at_the_fermi_level_per_eV_per_atom": 0.88, "mean_states_per_eV_per_atom_in_ranges_from_the_fermi_level": {"−1.5 to 0 eV": 1.1, "−0.3 to 0 eV": 0.93, "0 to 0.3 eV": 1.04, "0 to 1.5 eV": 0.97}, "shares_at_the_fermi_level_percent": {"Ti 3d": 65, "Mo 4d": 15, "the rest": 20}, "states_at_the_fermi_level_per_eV_per_atom_of_its_element": {"Ti 3d": 1.15, "Mo 4d": 0.53}}, "ground_state": {"method": "r²SCAN", "program": "our DFT code", "energy_above_hull_meV_per_atom": 49, "magnetic_order": "none"}, "notes_on_the_results": {"notes": ["Within 1.5 eV of the Fermi level the density of states, per eV and atom and averaged over about 0.1 eV, is highest (1.72) at the lower end of that range. Within 1.5 eV of the Fermi level it is lowest (0.48) at +0.70 eV."]}, "run_times": {"this_property": ["Our DFT code, r²SCAN single point with density of states (4 atoms, 726 k-points, 4,000-point k-mesh for the density of states): 18 s on 4 vCPUs (AMD EPYC)."]}}